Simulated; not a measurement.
{"title": "Co-reactant's ligand exchange, on α-cristobalite SiO₂(101) with 4.9 single silanols per nm²: first Ta(NMe₂)₅ binds at O–H and loses NMe₂ as HNMe₂; and in this step NH₃ replaces the grafted group's NMe₂ with NH₂, releasing HNMe₂", "sort": "co-reactant's ligand exchange", "process": "Steps of this sort occur in a co-reactant's half-cycle of atomic layer deposition. These molecules and this surface are one of many combinations that were calculated for comparison, and need not be a working process.", "equation": "O–Ta(NMe₂)₄* + NH₃ → O–Ta(NH₂)(NMe₂)₃* + HNMe₂", "notation": "A star marks what is bound to the surface. The atoms before a grafted atom count the surface's hydrogens that its ligands have taken, and it may be bonded to more. NMe₂ is dimethylamido.", "surface": "α-cristobalite SiO₂(101) with 4.9 single silanols per nm², carrying the product of O–H* + Ta(NMe₂)₅ → O–Ta(NMe₂)₄* + HNMe₂. Its Ta atom is bonded to one O of the face's own", "molecules": ["Ta(NMe₂)₅, pentakis(dimethylamido)tantalum (PDMAT)", "NH₃, ammonia", "HNMe₂, dimethylamine"], "series": [{"series": "on several surfaces: first Ta(NMe₂)₅ binds at X–H and loses NMe₂ as HNMe₂; and in this step NH₃ replaces the grafted group's NMe₂ with NH₂, releasing HNMe₂", "what_changes": "the surface", "here": "α-cristobalite SiO₂(101) with 4.9 single silanols per nm²"}, {"series": "on α-cristobalite SiO₂(101) with 4.9 single silanols per nm²: first TaL₅ binds at O–H and loses L as HL; and in this step NH₃ replaces the grafted group's L with NH₂, releasing HL", "what_changes": "the ligand L", "here": "NMe₂"}, {"series": "on α-cristobalite SiO₂(101) with 4.9 single silanols per nm²: first a precursor of Ta binds at O–H and loses NMe₂ as HNMe₂; and in this step NH₃ replaces the grafted group's NMe₂ with NH₂, releasing HNMe₂", "what_changes": "the rest of the precursor", "here": "Ta(NMe₂)₅"}, {"series": "on α-cristobalite SiO₂(101) with 4.9 single silanols per nm²: first Ta(NMe₂)₅ binds at O–H and loses NMe₂ as HNMe₂; and in this step HY replaces the grafted group's NMe₂ with Y, releasing HNMe₂", "what_changes": "the molecule HY", "here": "NH₃"}], "method": {"slab": "The slab was cut from the bulk crystal, with two sheets of tetrahedra. Its lowest layers are held at the bulk's places, and their cut bonds are capped with H. Its top was annealed with the learned potential PET-MAD-S 1.6, and r²SCAN+rVV10 then chose among several forms. The cell has r²SCAN+rVV10's own lattice constants. For this record DFT relaxed all but the 40 held atoms of the slab's 148 (TaSi₃₂C₈H₃₉N₄O₆₄), in a periodic cell of 12.86 by 12.86 Å at 99° (1.63 nm²) that is 27.5 Å high.", "dft": "Plane-wave PAW DFT in our DFT code, with a cutoff of 540 eV (around which the plane waves fade out), the Γ point alone, Gaussian smearing of 0.01 eV and a dipole correction. Each gas is one molecule in a box, at the same cutoff. Structures were converged on r²SCAN+rVV10's own forces, to 0.03 eV/Å unless a doubt says otherwise, by our optimiser, in which a learned potential only chooses the next point. Each energy is then a single point with a search for lower electronic states, magnetic ones included. The values in HSE06-D3(BJ), rev-vdW-DF2, RPBE and ωB97M-V are such single points on r²SCAN+rVV10's structures, and not those methods' own minima or saddles. RPBE has no dispersion term, so can put a state that dispersion binds, as it does a large adsorbed molecule, far too high.", "search": "Paths were searched with the potential PET-MAD (PET-MAD-S 1.6, learned from r²SCAN without spin), with D3(BJ) added. From 9 choices of reacting atoms it relaxed 218 poses with the bonds half made, tried to climb from 33 of them to saddles, and drove the bonds from 20 other starts, and found 29 paths, repeats included. The choices were of these sorts: at the grafted Ta, with the molecule's hydrogen going straight to the NMe₂; at the grafted Ta, with the molecule's proton passed on by an OH bonded to one Si. A second learned potential made 156 further searches for saddles and relaxed 200 poses of the adsorbed gas. The path that is given began as the second potential's proposal. 6 of the lowest paths were then tried in DFT. The record gives one that runs downhill from the gas if there is one, and otherwise the lowest, preferring those without side reactions. Each saddle has a negative curvature in DFT, and was followed down on both sides. A lower path, or another reaction altogether, may exist. Any barrier between the gas and the path's start wasn't searched for in DFT.", "zero_point_terms": "They are harmonic, from the vibrations of 15 atoms at and around the reacting bonds, with all the others held. Each is for r²SCAN+rVV10's own states, and needn't suit a method whose value is between others. None is given for a value whose free molecule isn't wholly among those atoms. ", "warnings": "The optimiser's points go through the program's interface for dynamics, which can warn of a trajectory's energy whenever the search jumps to an unrelated structure. A real change of electronic state at a given structure shows against its single point, and is then listed as a doubt."}, "known_errors": ["This sort of step missed our check against measurements. Against 4 measured apparent activation energies, of silanes with silica's OH and of water with Al–CH₃, with zero-point terms added, r²SCAN+rVV10 was off by 0.27 eV on average (31% of their mean size), and too low in 2. On the same structures the error was 0.26 eV (30%) in HSE06-D3(BJ), 0.28 eV (33%) in rev-vdW-DF2, 0.48 eV (56%) in RPBE. Of 5 differences over 0.3 eV between those cases, r²SCAN+rVV10 had the right sign in 3, and was off by 0.45 eV (55%) on average. One reference was measured in supercritical CO₂, and one is our slope through two measured rates. No barrier of a metal precursor, or on a nitride, was checked. As a rough test of energies, one molecule's ligand exchanges in r²SCAN+rVV10 released this share of a whole cycle's measured heat, which includes the film's condensation: 72% for Al₂O₃.", "In 97 random steps of this kind, searched with one potential, a second search with twice the tries found a path more than 0.1 eV lower, or one with no barrier, in 16, where barriers averaged 0.9 eV. Three slower ones hadn't ended, and neither search can find a mechanism that wasn't among its routes.", "On our structures, mostly of non-metals, VASP's single points repeated 133 of r²SCAN+rVV10's barriers to 0.008 eV on average (1% of their mean size), and 159 reaction energies to 0.012 eV (1%). A finer k-mesh moved such values by under 0.01 eV on average (under 1%), and by 0.17 eV at most.", "Energies are electronic ones, extrapolated to no smearing, with no zero-point, thermal or entropy terms and no spin–orbit coupling. They hold for this slab and coverage, and the slab's size wasn't varied for this case."], "doubts": ["Some of these results are doubtful; see the notes after them."], "reacting_bonds": {"site_and_mechanism": "at the grafted Ta, with the molecule's proton passed on by an OH bonded to one Si", "bonds_to_form": ["Ta112–N149", "H150–O98", "H102–N114"], "bonds_to_break": ["N149–H150", "O98–H102"], "bonds_free_to_break_or_stay": ["Ta112–N114"]}, "outcome": "Two saddles were found on the path. The path's largest rise is from intermediate 1 to the products apart.", "values": [{"quantity": "barrier", "definition": "The energy of saddle 1 less that of the adsorbed complex. It's the path's largest rise from a minimum to a later saddle. The path itself starts 0.22 eV above the latter, and no barrier between those two was calculated.", "eV": null, "withheld_because": ["The adsorbed complex already has NH₃ bonded to Ta, and the top saddle is that bond's forming, so this rise would be the adduct's release."]}, {"quantity": "saddle's energy from the gas", "definition": "The energy of saddle 1 less that of the reactants apart. It's negative where the saddle lies below the gas's level.", "eV": {"r²SCAN+rVV10": -0.11, "HSE06-D3(BJ)": 0.02, "rev-vdW-DF2": 0.03, "RPBE": 0.55, "ωB97M-V": -0.12}, "agreement": "The slab's 4 methods with dispersion lie on both sides of zero, and span 0.15 eV, or 136% of r²SCAN+rVV10's value. RPBE, without dispersion, has the opposite sign to r²SCAN+rVV10.", "zero_point_term_to_add_eV": {"r²SCAN+rVV10": 0.08}}, {"quantity": "reverse barrier", "definition": "The energy of saddle 1 less that of intermediate 1. It's the largest such rise on the way back from the path's end.", "eV": {"r²SCAN+rVV10": 0.82, "HSE06-D3(BJ)": 0.78, "rev-vdW-DF2": 0.81, "RPBE": 0.62, "ωB97M-V": 0.83}, "agreement": "The slab's 4 methods with dispersion span 0.05 eV, or 6% of r²SCAN+rVV10's value.", "zero_point_term_to_add_eV": {"r²SCAN+rVV10": -0.14}}, {"quantity": "largest rise", "definition": "Each method's own largest rise from one state to a later one, between the reactants and the products, among the states that it calculated. In r²SCAN+rVV10 it's from intermediate 1 to the products apart.", "eV": {"r²SCAN+rVV10": 1.15, "HSE06-D3(BJ)": 0.94, "rev-vdW-DF2": 1.05, "RPBE": 0.55, "ωB97M-V": 1.2}, "agreement": "The slab's 4 methods with dispersion span 0.26 eV, or 23% of r²SCAN+rVV10's value."}, {"quantity": "adsorption energy", "definition": "The energy of the adsorbed complex less that of the reactants apart. It's negative where the gas binds, before it reacts. Only places near the reacting sites were searched.", "eV": {"r²SCAN+rVV10": -0.69, "HSE06-D3(BJ)": -0.55, "rev-vdW-DF2": -0.56, "RPBE": 0.15, "ωB97M-V": -0.68}, "agreement": "The slab's 4 methods with dispersion agree on the sign, and span 0.14 eV, or 20% of r²SCAN+rVV10's value. RPBE, without dispersion, has the opposite sign to r²SCAN+rVV10.", "zero_point_term_to_add_eV": {"r²SCAN+rVV10": 0.1}}, {"quantity": "reaction energy", "definition": "The energy of the products apart less that of the reactants apart. It's negative where the step releases energy. The surface after was relaxed from this path's end, and may not be in its lowest form.", "eV": {"r²SCAN+rVV10": 0.23, "HSE06-D3(BJ)": 0.18, "rev-vdW-DF2": 0.26, "RPBE": -0.3, "ωB97M-V": 0.24}, "agreement": "The slab's 4 methods with dispersion agree on the sign, and span 0.08 eV, or 35% of r²SCAN+rVV10's value. RPBE, without dispersion, has the opposite sign to r²SCAN+rVV10."}, {"quantity": "reaction energy to the lowest product found", "definition": "The same equation's energy, to the lowest product of a separate search over sites and conformers, which a learned potential proposed and DFT relaxed. No path to that product was calculated. This case's series take this value. Its route or site, before it relaxed: at the grafted Ta, with the molecule's proton passed on by an OH bonded to one Si. In it O107 is bonded to H150 and Si83; Ta112 is bonded to O105, N132, N114, N141 and N149; N149 is bonded to H152, H151 and Ta112; H150 is bonded to O107.", "eV": {"r²SCAN+rVV10": -0.11, "HSE06-D3(BJ)": -0.15, "rev-vdW-DF2": -0.1, "RPBE": -0.63, "ωB97M-V": -0.09}, "agreement": "The slab's 4 methods with dispersion agree on the sign, and span 0.06 eV, or 55% of r²SCAN+rVV10's value. RPBE, without dispersion, has the same sign as r²SCAN+rVV10."}, {"quantity": "reaction energy before anything leaves", "definition": "The energy of the path's end less that of the reactants apart.", "eV": {"r²SCAN+rVV10": -0.67, "HSE06-D3(BJ)": -0.56, "rev-vdW-DF2": -0.51, "RPBE": 0.13, "ωB97M-V": -0.71}, "agreement": "The slab's 4 methods with dispersion agree on the sign, and span 0.20 eV, or 30% of r²SCAN+rVV10's value. RPBE, without dispersion, has the opposite sign to r²SCAN+rVV10.", "zero_point_term_to_add_eV": {"r²SCAN+rVV10": 0.14}}, {"quantity": "desorption energy of what leaves", "definition": "The energy of the products apart less that of the path's end. It includes the surface's relaxation afterwards, and no barrier to it was searched for.", "eV": {"r²SCAN+rVV10": 0.9, "HSE06-D3(BJ)": 0.74, "rev-vdW-DF2": 0.77, "RPBE": -0.43, "ωB97M-V": 0.95}, "agreement": "The slab's 4 methods with dispersion agree on the sign, and span 0.21 eV, or 23% of r²SCAN+rVV10's value. RPBE, without dispersion, has the opposite sign to r²SCAN+rVV10."}], "notes": ["Where two minima follow each other on the path, the saddle between them wasn't located. They can differ in conformation or in bonding.", "The first search's path had its top at -0.11 eV from the reactants apart in r²SCAN+rVV10, and a saddle at which none of the step's bonds was clearly changing. So the search was repeated from another seed. That gave a path whose saddles and end reach -0.11 eV, and whose last energy, with any further reactions, is +0.23 eV. It was less sound or not clearly better, so this record gives the first. The first's last energy is +0.23 eV.", "No rate is given, since the barrier or the vibrations that were calculated don't support one."], "states": {"about": "All of these are r²SCAN+rVV10's, unless a key names another method. An atom's number is its place in the cell, and a bonded neighbour is any atom within about 1.3 times the sum of the covalent radii, which at a saddle can be a mere contact. Energies count from the surface before the step, with any arriving gas far away. An imaginary wavenumber is from DFT's curvature along a direction that the optimiser's model gave, so its size is a lower limit. Stiff vibrations are the harmonic ones above 1300 cm⁻¹, of the atoms around the reacting bonds alone. A slab's gap and edges are those of the whole thin slab at its k-points, surface states and underside included, so they aren't the material's own. Where a molecule has no bound empty level, its LUMO is a state of its box. The dipole is the whole cell's, and is positive where its positive end is on top.", "in_order": [{"state": "the surface before the step", "is": "a minimum", "lengths_Å": {"H102–N114": 1.74, "O98–H102": 1.01, "Ta112–N114": 2.06}, "stiff_vibrations_per_cm": [2894], "bonded_neighbours_Å": {"O98": "H102 1.01, Si74 1.62", "H102": "O98 1.01", "Ta112": "N132 1.95, N123 1.98, N141 2.03, N114 2.06, O105 2.02", "N114": "C113 1.46, C115 1.47, Ta112 2.06"}, "bader_charges_e": {"O98": -1.51, "H102": 0.63, "Ta112": 2.7, "N114": -1.24}, "gap_eV": {"r²SCAN+rVV10": 3.82, "HSE06-D3(BJ)": 4.75}, "band_edges_from_the_vacuum_eV": {"r²SCAN+rVV10": {"highest_filled": -5.05, "lowest_empty": -1.23}, "HSE06-D3(BJ)": {"highest_filled": -5.66, "lowest_empty": -0.91}}, "dipole_e_Å": 0.6}, {"state": "the arriving gas", "is": "a molecule of NH₃", "lengths_Å": {"N149–H150": 1.01}, "stiff_vibrations_per_cm": [1670, 1671, 3475, 3592, 3594], "bonded_neighbours_Å": {"N149": "H152 1.01, H150 1.01, H151 1.01", "H150": "N149 1.01"}, "bader_charges_e": {"N149": -1.05, "H150": 0.35}, "homo_lumo_gap_eV": {"r²SCAN+rVV10": 6.23, "HSE06-D3(BJ)": 6.76}}, {"state": "the adsorbed complex", "is": "a minimum off the path, the lowest that was found with the gas whole, which may lie at another site", "energy_eV": -0.69, "lengths_Å": {"N149–H150": 1.01, "N149–Ta112": 2.4, "H150–Ta112": 2.87}, "stiff_vibrations_per_cm": [1646, 1653, 2218, 3446, 3539, 3573], "bonded_neighbours_Å": {"Ta112": "N132 1.98, N141 2.03, N123 2.03, N114 2.18, N149 2.40, O105 2.04", "N149": "H150 1.01, H151 1.02, H152 1.02, Ta112 2.40", "H150": "N149 1.01"}, "bader_charges_e": {"Ta112": 2.75, "N149": -1.12, "H150": 0.39, "sum over the atoms from the gas": 0.08}, "gap_eV": {"r²SCAN+rVV10": 3.23, "HSE06-D3(BJ)": 4.15}, "dipole_e_Å": 0.78}, {"state": "the path's start", "is": "a minimum", "energy_eV": -0.47, "lengths_Å": {"Ta112–N149": 6.78, "H150–O98": 6.85, "H102–N114": 1.9, "N149–H150": 1.01, "O98–H102": 0.98, "Ta112–N114": 2.04}}, {"state": "saddle 1", "is": "a saddle", "energy_eV": -0.11, "lengths_Å": {"Ta112–N149": 3.19, "H150–O98": 4.23, "H102–N114": 1.77, "N149–H150": 1.01, "O98–H102": 1.0, "Ta112–N114": 2.09}, "angles_deg": {"H150–N149–Ta112": 68, "N114–Ta112–N149": 71, "N149–H150–O98": 44, "H102–O98–H150": 49, "O98–H102–N114": 167, "Ta112–N114–H102": 108}, "imaginary_wavenumber_per_cm": 106, "stiff_vibrations_per_cm": [1654, 1669, 2934, 3456, 3580, 3585], "bonded_neighbours_Å": {"O98": "H102 1.00, Si74 1.61", "H102": "O98 1.00", "Ta112": "N123 1.97, N132 1.99, N141 2.04, N114 2.09, O105 2.01", "N114": "C113 1.46, C115 1.47, Ta112 2.09", "N149": "H150 1.01, H151 1.01, H152 1.01", "H150": "N149 1.01"}, "bader_charges_e": {"O98": -1.51, "H102": 0.64, "Ta112": 2.73, "N114": -1.25, "N149": -1.1, "H150": 0.38}, "gap_eV": {"r²SCAN+rVV10": 3.41, "HSE06-D3(BJ)": 4.38}, "dipole_e_Å": 0.8}, {"state": "intermediate 1", "is": "a minimum", "energy_eV": -0.93, "lengths_Å": {"Ta112–N149": 2.3, "H150–O98": 3.29, "H102–N114": 1.04, "N149–H150": 1.01, "O98–H102": 1.85, "Ta112–N114": 2.36}, "bonded_neighbours_Å": {"O98": "Si74 1.58", "H102": "N114 1.04", "Ta112": "O105 1.97, N132 1.99, N123 1.99, N141 2.03, N149 2.30, N114 2.36", "N114": "H102 1.04, C115 1.47, C113 1.48, Ta112 2.36", "N149": "H150 1.01, H151 1.02, H152 1.03, Ta112 2.30", "H150": "N149 1.01"}, "bader_charges_e": {"O98": -1.59, "H102": 0.46, "Ta112": 2.77, "N114": -1.14, "N149": -1.17, "H150": 0.38}, "gap_eV": {"r²SCAN+rVV10": 3.34, "HSE06-D3(BJ)": 4.29}, "dipole_e_Å": 1.11}, {"state": "intermediate 2", "is": "a minimum", "energy_eV": -0.93, "lengths_Å": {"Ta112–N149": 2.29, "H150–O98": 1.89, "H102–N114": 1.04, "N149–H150": 1.03, "O98–H102": 1.87, "Ta112–N114": 2.36}}, {"state": "saddle 2", "is": "a saddle", "energy_eV": -0.62, "lengths_Å": {"Ta112–N149": 2.22, "H150–O98": 1.17, "H102–N114": 1.02, "N149–H150": 1.33, "O98–H102": 2.22, "Ta112–N114": 2.39}, "angles_deg": {"H150–N149–Ta112": 117, "N114–Ta112–N149": 76, "N149–H150–O98": 178, "H102–O98–H150": 68, "O98–H102–N114": 132, "Ta112–N114–H102": 95}, "imaginary_wavenumber_per_cm": 614, "stiff_vibrations_per_cm": [1362, 1449, 1507, 1559, 3392, 3445, 3537], "bonded_neighbours_Å": {"O98": "H150 1.17, Si74 1.58", "H102": "N114 1.02", "Ta112": "N132 1.99, N123 2.00, N141 2.03, N149 2.22, N114 2.39, O105 2.02", "N114": "H102 1.02, C115 1.47, C113 1.48, Ta112 2.39", "N149": "H152 1.02, H151 1.02, H150 1.33, Ta112 2.22", "H150": "O98 1.17, N149 1.33"}, "bader_charges_e": {"O98": -1.56, "H102": 0.42, "Ta112": 2.76, "N114": -1.11, "N149": -1.28, "H150": 0.6}, "gap_eV": {"r²SCAN+rVV10": 3.48, "HSE06-D3(BJ)": 4.43}, "dipole_e_Å": 0.89}, {"state": "the path's end", "is": "a minimum", "energy_eV": -0.67, "lengths_Å": {"Ta112–N149": 2.19, "H150–O98": 1.01, "H102–N114": 1.02, "N149–H150": 1.71, "O98–H102": 2.34, "Ta112–N114": 2.41}, "stiff_vibrations_per_cm": [1445, 1528, 2764, 3419, 3430, 3521], "bonded_neighbours_Å": {"O98": "H150 1.01, Si74 1.60", "H102": "N114 1.02", "Ta112": "N132 1.99, N123 2.01, N141 2.02, N149 2.19, N114 2.41, O105 2.03", "N114": "H102 1.02, C115 1.47, C113 1.48, Ta112 2.41", "N149": "H152 1.02, H151 1.02, Ta112 2.19", "H150": "O98 1.01"}, "bader_charges_e": {"O98": -1.53, "H102": 0.41, "Ta112": 2.77, "N114": -1.1, "N149": -1.29, "H150": 0.64}, "gap_eV": {"r²SCAN+rVV10": 3.44, "HSE06-D3(BJ)": 4.39}, "dipole_e_Å": 0.75}, {"state": "the surface after the step", "is": "a minimum", "lengths_Å": {"Ta112–N149": 2.1, "H150–O98": 0.99, "N149–H150": 1.82}, "stiff_vibrations_per_cm": [1552, 3149, 3448, 3557], "bonded_neighbours_Å": {"O98": "H150 0.99, Si74 1.61", "Ta112": "N132 1.95, N123 1.97, N141 2.01, N149 2.10, O105 2.00", "N149": "H151 1.01, H152 1.02, Ta112 2.10", "H150": "O98 0.99"}, "bader_charges_e": {"O98": -1.52, "Ta112": 2.71, "N149": -1.3, "H150": 0.64}, "gap_eV": {"r²SCAN+rVV10": 3.44, "HSE06-D3(BJ)": 4.4}, "band_edges_from_the_vacuum_eV": {"r²SCAN+rVV10": {"highest_filled": -4.99, "lowest_empty": -1.54}, "HSE06-D3(BJ)": {"highest_filled": -5.59, "lowest_empty": -1.19}}, "dipole_e_Å": 0.61}, {"state": "the leaving gas", "is": "a molecule of C₂H₇N", "lengths_Å": {"H102–N114": 1.01}, "stiff_vibrations_per_cm": [1477, 3517], "bonded_neighbours_Å": {"H102": "N114 1.01", "N114": "H102 1.01, C113 1.45, C115 1.45"}, "bader_charges_e": {"H102": 0.34, "N114": -1.03}, "homo_lumo_gap_eV": {"r²SCAN+rVV10": 5.15, "HSE06-D3(BJ)": 5.61}}]}, "structures": {"about": "Positions in Å of the reacting groups and the atoms that hold them, with the vacuum along +z. The slab is periodic in its plane, so two bonded atoms may be printed a cell apart. The minima and saddles are r²SCAN+rVV10's.", "the path's start": "Si74 1.21 10.62 12.42; O98 1.22 11.27 13.88; H102 1.99 11.36 14.47; O105 4.91 11.63 14.27; Ta112 4.68 12.17 16.22; C113 1.72 11.48 16.93; N114 2.90 11.16 16.14; C115 2.99 9.72 15.89; H116 0.81 11.22 16.38; H117 1.69 12.55 17.15; H118 1.71 10.93 17.88; H119 3.84 9.48 15.25; H120 2.09 9.34 15.40; H121 3.10 9.16 16.84; N123 6.34 11.20 16.68; N132 4.96 14.07 15.86; N141 4.33 12.61 18.17; N149 0.44 17.40 15.39; H150 0.68 17.65 16.34; H151 1.00 17.99 14.78; H152 -0.52 17.69 15.24", "saddle 1": "Si74 1.21 10.68 12.45; O98 1.32 11.40 13.88; H102 1.99 11.23 14.60; O105 4.75 11.78 14.30; Ta112 4.48 12.09 16.27; C113 1.72 10.65 16.96; N114 2.86 10.79 16.07; C115 3.20 9.47 15.54; H116 0.80 10.47 16.39; H117 1.57 11.53 17.58; H118 1.84 9.79 17.64; H119 3.96 9.55 14.76; H120 2.32 9.00 15.09; H121 3.57 8.79 16.32; N123 6.13 11.13 16.72; N132 4.92 14.02 16.06; N141 4.09 12.40 18.24; N149 1.77 13.75 16.53; H150 2.18 13.53 17.43; H151 1.71 14.76 16.46; H152 0.82 13.40 16.54", "saddle 2": "Si74 1.21 10.67 12.50; O98 1.34 11.28 13.96; H102 2.99 10.36 15.13; O105 4.86 11.63 14.27; Ta112 4.57 12.28 16.16; C113 1.85 10.33 16.79; N114 3.18 10.33 16.14; C115 3.86 9.05 16.40; H116 1.20 9.60 16.30; H117 1.39 11.31 16.71; H118 1.97 10.06 17.83; H119 4.78 9.00 15.82; H120 3.23 8.20 16.10; H121 4.09 8.96 17.46; N123 6.24 11.31 16.69; N132 5.28 14.11 15.89; N141 3.95 12.59 18.06; N149 2.66 12.96 15.25; H150 1.97 12.08 14.55; H151 2.10 13.47 15.93; H152 2.97 13.64 14.56", "the path's end": "Si74 1.20 10.64 12.46; O98 1.26 11.21 13.96; H102 3.07 10.36 15.17; O105 4.86 11.64 14.28; Ta112 4.60 12.34 16.16; C113 1.89 10.39 16.80; N114 3.23 10.36 16.18; C115 3.89 9.08 16.49; H116 1.24 9.63 16.36; H117 1.43 11.36 16.65; H118 1.98 10.19 17.87; H119 4.82 9.01 15.94; H120 3.26 8.23 16.21; H121 4.09 9.02 17.56; N123 6.26 11.33 16.68; N132 5.41 14.13 15.88; N141 4.00 12.66 18.07; N149 2.73 13.07 15.29; H150 1.82 11.93 14.39; H151 2.27 13.64 16.00; H152 3.06 13.70 14.57"}, "notes_on_the_results": {"doubts": ["Another proposed path, which might be lower, came to nothing in DFT. What stays took another site.", "One of the potential's lowest adsorbed complexes reacted as DFT relaxed it, by this step or another, so there may be a way with no barrier, or a deeper well before the saddle.", "At saddle 1 none of the step's own bonds is clearly forming or breaking: each is either well beyond a bond's length or little changed by the unstable mode, in which H109 moves most. So it's either a very loose saddle or that of another motion on the way, such as a group's turning. Values that rest on it are this path's, and a better path may lie lower."]}, "run_times": ["search for the lowest product with the learned potential PET-MAD and D3(BJ), 2 runs (152 to 158 atoms): 850 to 1,021 s each on 16 vCPUs (AMD EPYC).", "first guesses at the step's saddles with the learned potential PET-MAD and D3(BJ), 3 runs (152 to 158 atoms): 582 to 1,220 s each on 16 vCPUs (AMD EPYC, Intel Xeon).", "relaxations with a learned potential, and not DFT, 4 runs (142 to 152 atoms): 35 to 71 s each on one shared H100.", "checks of the proposed structures with the learned potential PET-MAD and D3(BJ), 4 runs (152 to 158 atoms): 68 to 866 s each on 8 vCPUs (AMD EPYC, Intel Xeon).", "r²SCAN+rVV10 relaxation in our DFT code, with the learned potential PET-MAD choosing the steps, 23 runs (112 to 152 atoms): 40 to 699 s each on 16 vCPUs (AMD EPYC, Intel Xeon).", "r²SCAN+rVV10 single point in our DFT code, with a search for lower electronic states, 35 runs (112 to 152 atoms): 43 to 341 s each on 16 vCPUs (AMD EPYC, Intel Xeon).", "r²SCAN+rVV10 relaxation of a molecule in our DFT code, with the learned potential PET-MAD choosing the steps (46 atoms): 52 s on 16 vCPUs (AMD EPYC).", "r²SCAN+rVV10 single point of a molecule in our DFT code, with a search for lower electronic states (46 atoms): 48 s on 16 vCPUs (AMD EPYC).", "search for the step's paths with the learned potential PET-MAD and D3(BJ), 2 runs (152 atoms): 6,304 to 12,685 s each on 16 vCPUs (AMD EPYC, Intel Xeon).", "searches for saddles and their ends with a learned potential, and not DFT, 6 runs (152 atoms): 29 to 460 s each on one shared H100.", "turning groups about their bonds, with no energies, 2 runs: 3 to 4 s each on 4 vCPUs (AMD EPYC).", "r²SCAN+rVV10 relaxation of a molecule in our DFT code, with the learned potential PET-MAD choosing the steps, 4 runs (4 to 10 atoms): 14 to 29 s each on 8 vCPUs (AMD EPYC).", "r²SCAN+rVV10 single point of a molecule in our DFT code, with a search for lower electronic states, 4 runs (4 to 10 atoms): 18 to 23 s each on 8 vCPUs (AMD EPYC).", "r²SCAN+rVV10 search for saddles and their ends in our DFT code, with the learned potential PET-MAD choosing the steps, 2 runs (152 atoms): 2,732 to 3,446 s each on 16 vCPUs (AMD EPYC).", "rev-vdW-DF2 single point in our DFT code, with a search for lower electronic states, 2 runs (142 to 148 atoms): 72 to 108 s each on 16 vCPUs (AMD EPYC, Intel Xeon).", "RPBE single point in our DFT code, with a search for lower electronic states, 2 runs (142 to 148 atoms): 41 to 69 s each on 16 vCPUs (AMD EPYC).", "HSE06-D3(BJ) single point in our DFT code, with a search for lower electronic states (142 atoms): 16 s on one H100.", "ωB97M-V single point in our DFT code, with a search for lower electronic states (142 atoms): 32 s on one H100.", "rev-vdW-DF2 single point of a molecule in our DFT code, with a search for lower electronic states, 2 runs (4 to 10 atoms): 10 to 16 s each on 8 vCPUs (AMD EPYC).", "RPBE single point of a molecule in our DFT code, with a search for lower electronic states, 2 runs (4 to 10 atoms): 6 to 7 s each on 8 vCPUs (AMD EPYC).", "HSE06-D3(BJ) single point of a molecule in our DFT code, with a search for lower electronic states, 2 runs (4 to 10 atoms): 11 to 19 s each on 8 vCPUs (AMD EPYC).", "ωB97M-V single point of a molecule in our DFT code, with a search for lower electronic states, 2 runs (4 to 10 atoms): 31 to 49 s each on 8 vCPUs (AMD EPYC).", "HSE06-D3(BJ) single point in our DFT code, with a search for lower electronic states (148 atoms): 17 s on one H200.", "ωB97M-V single point in our DFT code, with a search for lower electronic states (148 atoms): 32 s on one H200.", "rev-vdW-DF2 single points on 6 structures in our DFT code, with a search for lower electronic states, 2 runs (152 atoms): 313 to 321 s each on 16 vCPUs (AMD EPYC).", "RPBE single points on 6 structures in our DFT code, with a search for lower electronic states, 2 runs (152 atoms): 212 to 223 s each on 16 vCPUs (AMD EPYC).", "HSE06-D3(BJ) single points on 6 structures in our DFT code, with a search for lower electronic states (152 atoms): 1,257 s on 16 vCPUs (AMD EPYC).", "ωB97M-V single points on 6 structures in our DFT code, with a search for lower electronic states, 2 runs (152 atoms): 180 to 182 s each on one H100.", "r²SCAN+rVV10 force constants by finite differences in our DFT code, 12 runs (142 to 152 atoms): 672 to 2,382 s each on 16 vCPUs (AMD EPYC, Intel Xeon).", "r²SCAN+rVV10 force constants by finite differences in our DFT code, 2 runs (4 to 10 atoms): 44 to 103 s each on 8 vCPUs (AMD EPYC).", "HSE06-D3(BJ) single points on 6 structures in our DFT code, with a search for lower electronic states (152 atoms): 84 s on one H100."]}